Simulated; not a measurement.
{"formula": "Ba3Sr2InAl5", "space_group": "P-6m2", "property": "relaxed structure and formation energy", "method": {"name": "r²SCAN", "program": "dft", "known_error": "On alloys and other crystals with few anions or none in our tests, it missed measured formation enthalpies by 0.05 eV per atom and volumes by 1.5% on average. Its competing phases and elements may have used any of our builds. Put on one zero, their energies agreed within 0.13 meV per atom in nine of ten, but about one magnetic run in fifty ended in another state."}, "notes": ["A learned potential took the relaxation's first steps, and DFT finished it. No distortion of lower symmetry was looked for, except any that an order of spins or orbitals brings, so the crystal may be unstable against one.", "The hull is built from a list of measured and predicted phases of these elements, in the same method. Most of those were relaxed by a learned potential and then loosely by DFT, which in a few left the potential's cell as it was.", "The states at the Fermi level are averaged over about 0.1 eV.", "A label such as Ba1 counts that element's sites, in the structure's order.", "Our list of phases has no other structure of this formula, so none was compared."], "caution": "Some of these results are doubtful; see the notes after them.", "values": {"formation_energy_eV_per_atom": -0.346, "energy_above_hull_meV_per_atom": 8, "cohesive_energy_eV_per_atom": 3.08, "band_gap_eV": 0.0, "states_at_fermi_level_per_eV_per_atom": 0.52, "unenhanced_sommerfeld_coefficient_mJ_per_K2_per_mol_of_atoms": 1.23, "density_g_per_cm3": 4.01, "volume_Å3_per_atom": 31.51, "magnetic_order": "ferromagnetic", "kind_of_order_is_decided_in_this_method": true, "net_moment_μB_per_formula_unit": 0.59, "dimensions_of_bonding": 3, "is_polar": false, "nearest_neighbours_Å": {"Al–Al": 2.72, "Ba–In": 3.44, "Sr–Al": 3.44, "Ba–Al": 3.6}, "neighbours": {"Ba1": "3 In at 3.44 Å, 2 Al at 3.60 Å and 6 Ba at 4.13 Å", "Ba2": "6 Al (3 at 3.68 and 3 at 3.73 Å), 3 Sr at 3.75 Å, 4 Ba (3 at 4.13 and 1 at 4.59 Å) and 3 In at 4.13 Å", "Sr": "9 Al (3 at 3.44 and 6 at 3.51 Å), 1 Sr at 3.72 Å, 3 Ba at 3.75 Å and 1 In at 3.78 Å", "In": "9 Ba (3 at 3.44 and 6 at 4.13 Å) and 2 Sr at 3.78 Å", "Al1": "3 Al at 2.72 Å, 3 Sr at 3.44 Å and 4 Ba (1 at 3.60 and 3 at 3.68 Å)", "Al2": "6 Al (2 at 2.72, 2 at 2.85 and 2 at 3.11 Å), 4 Sr at 3.51 Å and 2 Ba at 3.73 Å [icosahedron]"}, "lowest_mixture_of_other_formulas": [{"formula": "Ba2Sr3InAl5", "space_group": "P-6m2", "share_of_atoms": 0.5, "formation_energy_eV_per_atom": -0.352, "structure_is_from": "OQMD"}, {"formula": "Ba4SrInAl5", "space_group": "P-6m2", "share_of_atoms": 0.5, "formation_energy_eV_per_atom": -0.356, "structure_is_from": "OQMD"}], "energy_above_that_mixture_meV_per_atom": 8}, "structure": {"cell": {"a": 5.958, "c": 11.273}, "sites": [["Ba", "1a", 0, 0, 0], ["Ba", "2h", "1/3", "2/3", 0.2034], ["Sr", "2i", "2/3", "1/3", 0.3352], ["In", "1e", "2/3", "1/3", 0], ["Al", "2g", 0, 0, 0.3193], ["Al", "3k", 0.174, 0.826, 0.5]], "relaxed_in": "r²SCAN", "before_relaxation": {"source": "a calculated one from the Open Quantum Materials Database", "space_group": "P-6m2", "cell": {"a": 5.983, "c": 11.205}, "sites": [["Ba", "1a", 0, 0, 0], ["Ba", "2h", "1/3", "2/3", 0.204], ["Sr", "2i", "2/3", "1/3", 0.336], ["In", "1e", "2/3", "1/3", 0], ["Al", "2g", 0, 0, 0.3177], ["Al", "3k", 0.1753, 0.8247, 0.5]]}}, "notes_on_the_results": {"notes": ["The formation energy is relative to bcc Ba, fcc Sr (ferromagnetic in r²SCAN, unlike the real metal; the moments lower that metal by about 8 meV per Sr atom), tetragonal In and fcc Al.", "DFT often gives a metal weak moments that the real one lacks, so this one's may not be real."]}, "run_times": {"relaxation_and_ground_state": ["The learned potential PET-MAD, first guess at the structure, which DFT may not use (11 atoms): 10 s on 4 vCPUs (Intel Xeon).", "r²SCAN single point, 3 runs (11 atoms): from 18 s (144 k-points, light settings) to 41 s (144 k-points, spin-polarised, light settings) on 4 vCPUs (Intel Xeon), summing to 87 s.", "r²SCAN single point, 6 runs (spin-polarised): from 11 s (22 atoms, 72 k-points, light settings) to 40 s (22 atoms, 243 k-points) on 16 vCPUs (AMD EPYC), summing to 2.5 min.", "r²SCAN relaxation (11 atoms, 196 k-points, spin-polarised, 4 steps): 24 s on 16 vCPUs (AMD EPYC).", "r²SCAN single point with band energies (11 atoms, 486 k-points, bands at 84 k-points, spin-polarised): 35 s on 16 vCPUs (AMD EPYC).", "Together these used 62 vCPU-minutes."]}}